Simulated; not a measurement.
{"formula": "YPS", "space_group": "Pnma", "property": "effective masses", "method": {"name": "r²SCAN without spin–orbit coupling or phonons, as the bare bands' conductivity masses, averaged over each edge's carriers at 300 K", "program": "The DFT code and BoltzTraP2 26.3.1"}, "notes": ["A carrier's mass is the harmonic mean over directions.", "The distance to the next band is the least at one k-point, among the states within 0.1 eV of the edge.", "Coordinates of k are in the reciprocal axes of the conventional cell."], "caution": "Some of these results are doubtful; see the notes after them.", "structure": {"cell": {"a": 5.378, "b": 5.335, "c": 16.747}, "sites": [["Y", "4c", 0.0123, 0.25, 0.147], ["Y", "4c", 0.4854, 0.25, 0.8619], ["P", "8d", 0.2043, 0.5386, 0.9972], ["S", "4c", 0.0088, 0.25, 0.3162], ["S", "4c", 0.4867, 0.25, 0.6888]], "relaxed_in": "r²SCAN", "starting_structure": "a calculated one from the Materials Project"}, "values": {"electron_mass_mₑ": 0.32, "electron_masses_by_direction_mₑ": {"along a": 0.13, "along b": 0.57, "along c": 28}, "electron_density_of_states_mass_mₑ": 1.1, "effective_density_of_conduction_states_at_300_K_per_cm3": 2.8e+19, "conduction_bottom_at": "zone-boundary point k = (0.5, 0, 0)", "distance_to_the_next_conduction_band_eV": 0.0, "hole_mass_mₑ": 1.2, "hole_masses_by_direction_mₑ": {"along a": 0.99, "along b": 1.1, "along c": 1.6}, "hole_density_of_states_mass_mₑ": 2.1, "effective_density_of_valence_states_at_300_K_per_cm3": 7.8e+19, "valence_top_at": "near k = (0.3, 0.01, 0.03)", "distance_to_the_next_valence_band_eV": 0.0}, "ground_state": {"method": "r²SCAN", "program": "dft", "energy_above_hull_meV_per_atom": 0, "magnetic_order": "none"}, "notes_on_the_results": {"notes": ["Two bands meet at the conduction bottom.", "The gap of these bands, 0.52 eV, is well under HSE06's with spin–orbit coupling, 0.90, so a light band's mass is probably too light.", "The remaining notes are on the crystal's structure and ground state.", "At its size, the gap in r²SCAN is typically 20 to 40% too narrow, by our tests, and can be under half the real one."], "on_the_method": {"known_error": "These bands' gap is far from HSE06's, which our tests don't cover, and a light band's mass can then be off by a factor of two or more."}}, "run_times": {"this_property": ["r²SCAN single point with band energies, 6 runs (24 atoms, 50 k-points): from 9 s (bands at 33 k-points) to 77 s (bands at 253 k-points) on 16 vCPUs, summing to 4.5 min.", "r²SCAN single point with band energies (24 atoms, 50 k-points, bands at 1 k-point): 23 s on 4 vCPUs (AMD EPYC).", "BoltzTraP2, band interpolation and Boltzmann transport (24 atoms, 6 bands, 692 irreducible k-points): 12 s on 4 vCPUs (AMD EPYC).", "Together these used 74 vCPU-minutes."]}}